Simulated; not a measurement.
{"material": "monolayer Sb₂Te₃ on As(01-12)", "family": "contacts to monolayer semiconductors", "design": {"channel": "Sb2Te3", "contact": "As", "face": "(01-12)"}, "system": "monolayer Sb₂Te₃ on As(01-12)", "channel": "Sb₂Te₃", "contact": "As", "contact_structure": "arsenic type", "contact_face": "(01-12)", "method": "One unstrained sheet on a slab of the contact, relaxed in r²SCAN+rVV10 by our DFT code, with 0.1 eV of Gaussian smearing, from a structure that the learned potential PET-MAD had chosen and relaxed. The free sheet's HSE06 band edges, with spin–orbit shifts from r²SCAN in VASP, are placed by the electrostatic potential at the sheet's innermost atoms. The values are the cells' weighted mean.", "check_against_measurements": {"summary": "Against published spectra of 18 monolayers on clean conductors (such as those of Bruix et al.), hole barriers were 0.20 eV off (root mean square, and 0.64 at worst), and the change from one channel to another 0.13 eV off, while three monolayer transistors' electron barriers (Xing et al. and Liu et al.) were 0.16 to 0.63 eV under the calculated ones. The change from one contact to another is much less sure: in those spectra it was 0.23 eV off, no better than predicting no change (0.20), and in devices, mostly of thicker flakes that were calculated as one sheet, it was 0.34 eV off against 0.42, a gain that rests on one laboratory's series, with only 5 of 14 large calculated changes measured at half their size or more. One more measured contact gave no result, as its relaxation didn't settle. A later comparison, with one spectrum each of MoSSe, WSSe, PtTe₂, phosphorene, arsenene and PbI₂ (such as that of Sakano et al.), was worse: their hole barriers were 0.38 eV off (0.73 for phosphorene), and a change of channel 0.41 eV, against 0.73 for predicting none. Beyond those, only the dichalcogenides of Mo and W, PtSe₂, InSe and GaSe were compared. The other properties, the metallic compounds and most of the other contacts weren't.", "properties": {"electron barrier": {"bar": "missed, with an error of 0.23 eV in a change of contact in spectra, against 0.20 for predicting no change, though it met the bar in devices and, over all the spectra, for a change of channel", "least_change_taken_as_resolved": "0.45 eV"}, "hole barrier": {"bar": "missed, with an error of 0.23 eV in a change of contact in spectra, against 0.20 for predicting no change, though it met the bar in devices and, over all the spectra, for a change of channel", "least_change_taken_as_resolved": "0.45 eV"}}, "failed": {"a barrier's change between two contacts, against spectra": "an error in a change of 0.23 eV, against a bar of 0.40 and 0.20 for predicting no change, though it beat that against devices"}}, "limits": "This is an ideal, clean and static contact to an undoped sheet, unlike a metal that is evaporated straight onto one. The free sheet's edges are moved rigidly, which leaves out the contact's screening of the gap and the mixing of their states. Barriers read from transistors can be far lower. Only pure Fe, Co and Ni have spin, and no charge density wave is looked for, though a contact's free top layer can relax into one. The sheet can shift one thin slab's work function by up to about 0.3 eV.", "definitions": "The electron barrier is the sheet's conduction edge less the Fermi level, and the hole barrier the Fermi level less its valence edge. The spacing is between the two facing planes of atoms. The work of separation parts the two without letting either relax.", "free_sheet": {"structure": "quintuple layer", "lattice_A": [4.263, 4.263], "ionisation_energy_eV": 5.16, "electron_affinity_eV": 4.426}, "values": {"electron_barrier_eV": -0.032, "hole_barrier_eV": 0.766, "work_function_of_slab_underside_eV": 4.409, "vacuum_level_change_on_adding_sheet_eV": 0.006, "rigid_work_of_separation_J_per_m2": 0.35, "spacing_between_outer_planes_A": 3.279}, "cells": [{"contact_thickness": "8 planes", "contact_strains": [0.0161, -0.0178], "area_A2": 31.48, "weight": 0.5, "values": {"electron_barrier_eV": -0.158, "hole_barrier_eV": 0.892, "work_function_of_slab_underside_eV": 4.118, "vacuum_level_change_on_adding_sheet_eV": 0.17, "rigid_work_of_separation_J_per_m2": 0.347, "spacing_between_outer_planes_A": 3.262}, "largest_force_eV_per_A": 0.014, "structure_from_learned_potential": {"cell_A": [[4.263, 0.0, 0.0], [0.0, 7.384, 0.0], [0.0, 0.0, 33.056]], "symbols": ["Sb", "Sb", "Te", "Te", "Te", "Sb", "Sb", "Te", "Te", "Te", "As", "As", "As", "As", "As", "As", "As", "As", "As", "As", "As", "As", "As", "As", "As", "As"], "positions_A": [[3.55, -0.032, 20.359], [3.54, 2.433, 24.346], [5.66, 1.202, 22.346], [3.536, -0.026, 26.055], [3.556, 2.448, 18.659], [5.673, 3.675, 20.367], [5.66, 6.127, 24.351], [7.806, 4.9, 22.348], [5.661, 3.663, 26.056], [5.658, 6.122, 18.646], [0.391, 0.006, 15.248], [0.394, 3.685, 15.253], [2.993, 1.846, 15.2], [3.013, 5.536, 15.212], [2.552, 5.538, 12.769], [2.552, 1.846, 12.769], [0.874, 0.0, 12.799], [0.874, 3.692, 12.799], [0.841, 3.692, 9.505], [0.841, 0.0, 9.505], [3.426, 5.538, 9.46], [3.426, 1.846, 9.46], [3.393, 1.846, 7.046], [3.393, 5.538, 7.046], [1.715, 3.692, 7.0], [1.715, 0.0, 7.0]]}, "structure_after_dft": {"cell_A": [[4.263, 0.0, 0.0], [0.0, 7.384, 0.0], [0.0, 0.0, 33.056]], "symbols": ["Sb", "Sb", "Te", "Te", "Te", "Sb", "Sb", "Te", "Te", "Te", "As", "As", "As", "As", "As", "As", "As", "As", "As", "As", "As", "As", "As", "As", "As", "As"], "positions_A": [[3.552, -0.094, 20.268], [3.551, 2.367, 24.251], [5.683, 1.127, 22.263], [3.552, -0.1, 25.951], [3.552, 2.367, 18.578], [5.684, 3.612, 20.285], [5.684, 6.061, 24.258], [7.816, 4.825, 22.264], [5.683, 3.591, 25.951], [5.685, 6.048, 18.555], [0.393, 0.008, 15.304], [0.398, 3.698, 15.305], [3.011, 1.852, 15.156], [3.019, 5.543, 15.164], [2.552, 5.538, 12.721], [2.552, 1.846, 12.721], [0.874, 0.0, 12.832], [0.874, 3.692, 12.832], [0.841, 3.692, 9.708], [0.841, 0.0, 9.708], [3.426, 5.538, 9.546], [3.426, 1.846, 9.546], [3.393, 1.846, 7.111], [3.393, 5.538, 7.111], [1.715, 3.692, 7.191], [1.715, 0.0, 7.191]]}}, {"contact_thickness": "10 planes", "contact_strains": [0.0161, -0.0178], "area_A2": 31.48, "weight": 0.5, "values": {"electron_barrier_eV": 0.094, "hole_barrier_eV": 0.64, "work_function_of_slab_underside_eV": 4.699, "vacuum_level_change_on_adding_sheet_eV": -0.159, "rigid_work_of_separation_J_per_m2": 0.353, "spacing_between_outer_planes_A": 3.297}, "largest_force_eV_per_A": 0.029, "structure_from_learned_potential": {"cell_A": [[4.263, 0.0, 0.0], [0.0, 7.384, 0.0], [0.0, 0.0, 35.868]], "symbols": ["Sb", "Sb", "Te", "Te", "Te", "Sb", "Sb", "Te", "Te", "Te", "As", "As", "As", "As", "As", "As", "As", "As", "As", "As", "As", "As", "As", "As", "As", "As", "As", "As", "As", "As"], "positions_A": [[0.256, -0.656, 23.173], [0.257, 1.797, 27.161], [2.392, 0.567, 25.169], [0.262, -0.67, 28.863], [0.279, 1.79, 21.451], [2.41, 3.032, 23.166], [2.396, 5.488, 27.153], [4.528, 4.252, 25.164], [2.391, 3.027, 28.868], [2.389, 5.493, 21.473], [0.297, -0.014, 18.159], [0.294, 3.694, 18.173], [2.951, 1.842, 18.003], [2.94, 5.534, 17.987], [2.552, 5.538, 15.504], [2.552, 1.846, 15.504], [0.874, 0.0, 15.511], [0.874, 3.692, 15.511], [0.841, 3.692, 12.689], [0.841, 0.0, 12.689], [3.426, 5.538, 12.506], [3.426, 1.846, 12.506], [3.393, 1.846, 9.801], [3.393, 5.538, 9.801], [1.715, 3.692, 9.73], [1.715, 0.0, 9.73], [1.682, 7.384, 7.215], [1.682, 3.692, 7.215], [0.004, 1.846, 7.0], [0.004, 5.538, 7.0]]}, "structure_after_dft": {"cell_A": [[4.263, 0.0, 0.0], [0.0, 7.384, 0.0], [0.0, 0.0, 35.868]], "symbols": ["Sb", "Sb", "Te", "Te", "Te", "Sb", "Sb", "Te", "Te", "Te", "As", "As", "As", "As", "As", "As", "As", "As", "As", "As", "As", "As", "As", "As", "As", "As", "As", "As", "As", "As"], "positions_A": [[0.247, -0.656, 23.09], [0.258, 1.79, 27.067], [2.388, 0.561, 25.083], [0.263, -0.678, 28.772], [0.273, 1.791, 21.376], [2.396, 3.03, 23.095], [2.392, 5.478, 27.078], [4.529, 4.248, 25.083], [2.391, 3.018, 28.771], [2.379, 5.488, 21.387], [0.362, -0.003, 18.083], [0.36, 3.697, 18.087], [2.998, 1.847, 17.97], [2.994, 5.54, 17.956], [2.552, 5.538, 15.498], [2.552, 1.846, 15.498], [0.874, 0.0, 15.527], [0.874, 3.692, 15.527], [0.841, 3.692, 12.724], [0.841, 0.0, 12.724], [3.426, 5.538, 12.518], [3.426, 1.846, 12.518], [3.393, 1.846, 9.856], [3.393, 5.538, 9.856], [1.715, 3.692, 9.814], [1.715, 0.0, 9.814], [1.682, 7.384, 7.335], [1.682, 3.692, 7.335], [0.004, 1.846, 7.174], [0.004, 5.538, 7.174]]}}], "run_times": ["starting structure from the learned potential PET-MAD, 2 runs (26 to 30 atoms): 26 to 27 s each on 16 vCPUs (AMD EPYC).", "r²SCAN+rVV10 relaxation in our DFT code, 2 runs (26 to 30 atoms): 213 to 273 s each on 16 vCPUs (Intel Xeon).", "r²SCAN+rVV10 single point in our DFT code, 2 runs (26 to 30 atoms): 101 to 104 s each on 16 vCPUs (Intel Xeon).", "r²SCAN+rVV10 single points on the whole and its two parts in our DFT code, 2 runs (26 to 30 atoms): 68 to 70 s each on 16 vCPUs (AMD EPYC)."]}